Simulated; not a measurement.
{"formula": "YPd2O4", "space_group": "I4_1/a", "property": "surface energy and work function", "of": {"face": "(0 0 1)", "termination": "half a plane of Pd, with 2 O at 0.73 Å beneath it as cut"}, "method": {"name": "r²SCAN on a slab", "program": "dft", "known_error": "In our r²SCAN tests, work functions were 0.2 eV too low on average and up to 0.7 (37 faces of 16 crystals), and five elements' mean surface energies within 21% of measurement; compounds' are untested."}, "notes": ["The surface stress is rough: in our test on one face of a metal, it went from 0.8 to 1.9 N/m with the mesh and the thickness.", "The cut leaves half of one plane on each side, and a face that ends in a whole plane can have very different values.", "The cut breaks 12.1 Pd–O (2.00 to 2.01 Å) and 12.1 Y–O (2.43 Å) bonds per nm², for the two new faces together.", "The slab is bare and stoichiometric. A learned potential (PET-OMat) chose its cut and starting positions, from which r²SCAN relaxed it. A reconstruction may have been missed, and no other thickness was tried."], "caution": "Some of these results are doubtful; see the notes after them.", "structure": {"origin_choice": 2, "cell": {"a": 5.746, "c": 10.009}, "sites": [["Y", "4a", 0, 0.25, 0.125], ["Pd", "8d", 0, 0, 0.5], ["O", "16f", 0.1557, 0.0596, 0.3229]], "relaxed_in": "r²SCAN", "starting_structure": "a calculated one from the Materials Project", "slab": {"atoms": 84, "thickness_A": 15.0, "surface_cell": {"a": 5.75, "b": 11.49, "gamma": 90.0}}}, "values": {"surface_energy_J_per_m2": 1.98, "work_function_eV": 5.13, "tensile_surface_stress_averaged_over_directions_N_per_m": -0.7, "outer_atoms_move_out_from_slab_middle_A": {"Pd": -0.55}}, "ground_state": {"method": "r²SCAN", "program": "dft", "energy_above_hull_meV_per_atom": 0, "magnetic_order": "none"}, "notes_on_the_results": {"notes": ["Relaxing forms new Pd–O bonds of 1.96 Å in place of severed ones.", "It moves Pd atoms by up to 1.5 Å, so the values are of a face that has rearranged, and may no longer end as it was cut."]}, "run_times": {"this_property": ["The learned potential PET-OMat, first guess at the structure, which DFT may not use (14 atoms): 8 s on 4 vCPUs (Intel Xeon).", "The learned potential PET-OMat, screening and relaxations of candidate slabs, 3 runs (at most 112 atoms): from 2.6 min (1 face) to 5.9 min (12 faces) on 16 vCPUs (AMD EPYC), summing to 12 min.", "r²SCAN relaxation in a fixed cell, 3 runs (cell with vacuum): from 96 s (42 atoms, 42 k-points, 6 steps) to 3.1 min (84 atoms, 28 k-points, 6 steps) on 16 vCPUs (AMD EPYC), summing to 7.3 min.", "r²SCAN single point, 6 runs: from 38 s (14 atoms, 1,260 k-points) to 3.1 min (70 atoms, 54 k-points, cell with vacuum) on 16 vCPUs (AMD EPYC), summing to 11 min.", "Together these used 7.9 vCPU-hours.", "These runs were for 3 cuts of its faces together."]}}